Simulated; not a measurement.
{"series": "on amorphous SiO₂ with 4.1 OH per nm²: first a precursor of Si binds at O–H and loses NMe₂ as HNMe₂; and in this step the grafted group loses NMe₂ as HNMe₂ to another O–H", "what_changes": "the rest of the precursor", "about": "These values are gathered from the members' own records, and the series may have further members that aren't given here. A pair of members is compared in the methods that have both. The methods disagree on it if two put it in opposite orders, each by more than any stated margin, and it's otherwise too close to tell if one is within that margin. Signs are counted likewise. A percentage is null where the mean size is within the margin. Agreement between methods doesn't show that they're right.", "quantities": [{"quantity": "the barrier from the lowest earlier minimum on the surface to the saddle, in eV", "methods_and_checks": ["Plane-wave PAW DFT on slabs in the DFT code, with no zero-point terms. A learned potential proposed the structures, r²SCAN+rVV10 converged them, and any other method is a single point on those. This sort of step missed our check against measurements. Against 4 measured apparent activation energies, of silanes with silica's OH and of water with Al–CH₃, with zero-point terms added, r²SCAN+rVV10 was off by 0.27 eV on average (31% of their mean size), and too low in 2. On the same structures the error was 0.26 eV (30%) in HSE06-D3(BJ), 0.28 eV (33%) in rev-vdW-DF2, 0.48 eV (56%) in RPBE. Of 5 differences over 0.3 eV between those cases, r²SCAN+rVV10 had the right sign in 3, and was off by 0.45 eV (55%) on average. One reference was measured in supercritical CO₂, and one is our slope through two measured rates. No barrier of a metal precursor, or on a nitride, was checked. As a rough test of energies, one molecule's ligand exchanges in r²SCAN+rVV10 released this share of a whole cycle's measured heat, which includes the film's condensation: 72% for Al₂O₃. RPBE has no dispersion term, so can put a state that dispersion binds, as it does a large adsorbed molecule, far too high. The methods' agreement is therefore also counted without it. A value “on a cluster” is a hybrid's on the slab, corrected to the named method on a cluster that is cut from it, and so isn't independent of that hybrid's."], "members": [{"member": "SiH(NMe₂)₃", "note": "Its first exchange was kept to paired silanols, and so may be at another site than that exchange's own record has. It lies at whichever site of one amorphous patch its own search chose, so a difference from another member can be that of their sites.", "r²SCAN+rVV10": 0.53, "CCSD(T) on a cluster": 0.58, "HSE06-D3(BJ)": 0.61, "rev-vdW-DF2": 0.52, "RPBE": 0.48, "ωB97M-V": 0.55}, {"member": "SiMe₂(NMe₂)₂", "note": "Its own record lists a doubt. Its first exchange was kept to paired silanols, and so may be at another site than that exchange's own record has. It lies at whichever site of one amorphous patch its own search chose, so a difference from another member can be that of their sites.", "r²SCAN+rVV10": 0.82, "CCSD(T) on a cluster": 0.84, "HSE06-D3(BJ)": 0.92, "rev-vdW-DF2": 0.8, "RPBE": 0.87, "ωB97M-V": 0.81}], "agreement": {"margin": 0.03, "all methods but CCSD(T) on a cluster and RPBE": {"on_each_member's_sign": {"agree": 2, "disagree": 0}, "on_each_pair's_order": {"agree": 1, "disagree": 0}}, "all methods": {"on_each_member's_sign": {"agree": 2, "disagree": 0}, "on_each_pair's_order": {"agree": 1, "disagree": 0}}, "HSE06-D3(BJ) against r²SCAN+rVV10": {"on_each_member's_sign": {"agree": 2, "disagree": 0}, "on_each_pair's_order": {"agree": 1, "disagree": 0}, "mean_difference": 0.09, "mean_absolute_difference_as_percent_of_the_mean_size": 13.3, "mean_absolute_difference_in_changes_between_members_as_percent_of_their_mean_size": 6.9}, "rev-vdW-DF2 against r²SCAN+rVV10": {"on_each_member's_sign": {"agree": 2, "disagree": 0}, "on_each_pair's_order": {"agree": 1, "disagree": 0}, "mean_difference": -0.015, "mean_absolute_difference_as_percent_of_the_mean_size": 2.2, "mean_absolute_difference_in_changes_between_members_as_percent_of_their_mean_size": 3.4}, "ωB97M-V against r²SCAN+rVV10": {"on_each_member's_sign": {"agree": 2, "disagree": 0}, "on_each_pair's_order": {"agree": 1, "disagree": 0}, "mean_difference": 0.005, "mean_absolute_difference_as_percent_of_the_mean_size": 2.2, "mean_absolute_difference_in_changes_between_members_as_percent_of_their_mean_size": 10.3}, "CCSD(T) on a cluster against r²SCAN+rVV10": {"on_each_member's_sign": {"agree": 2, "disagree": 0}, "on_each_pair's_order": {"agree": 1, "disagree": 0}, "mean_difference": 0.035, "mean_absolute_difference_as_percent_of_the_mean_size": 5.2, "mean_absolute_difference_in_changes_between_members_as_percent_of_their_mean_size": 10.3}, "RPBE against r²SCAN+rVV10": {"on_each_member's_sign": {"agree": 2, "disagree": 0}, "on_each_pair's_order": {"agree": 1, "disagree": 0}, "mean_difference": 0.0, "mean_absolute_difference_as_percent_of_the_mean_size": 7.4, "mean_absolute_difference_in_changes_between_members_as_percent_of_their_mean_size": 34.5}}}, {"quantity": "the largest rise on the whole way from the reactants to the products, any desorption included, in eV", "methods_and_checks": ["Plane-wave PAW DFT on slabs in the DFT code, with no zero-point terms. A learned potential proposed the structures, r²SCAN+rVV10 converged them, and any other method is a single point on those. This sort of step missed our check against measurements. Against 4 measured apparent activation energies, of silanes with silica's OH and of water with Al–CH₃, with zero-point terms added, r²SCAN+rVV10 was off by 0.27 eV on average (31% of their mean size), and too low in 2. On the same structures the error was 0.26 eV (30%) in HSE06-D3(BJ), 0.28 eV (33%) in rev-vdW-DF2, 0.48 eV (56%) in RPBE. Of 5 differences over 0.3 eV between those cases, r²SCAN+rVV10 had the right sign in 3, and was off by 0.45 eV (55%) on average. One reference was measured in supercritical CO₂, and one is our slope through two measured rates. No barrier of a metal precursor, or on a nitride, was checked. As a rough test of energies, one molecule's ligand exchanges in r²SCAN+rVV10 released this share of a whole cycle's measured heat, which includes the film's condensation: 72% for Al₂O₃. RPBE has no dispersion term, so can put a state that dispersion binds, as it does a large adsorbed molecule, far too high. The methods' agreement is therefore also counted without it. A value “on a cluster” is a hybrid's on the slab, corrected to the named method on a cluster that is cut from it, and so isn't independent of that hybrid's."], "members": [{"member": "SiH(NMe₂)₃", "note": "Its first exchange was kept to paired silanols, and so may be at another site than that exchange's own record has. It lies at whichever site of one amorphous patch its own search chose, so a difference from another member can be that of their sites.", "r²SCAN+rVV10": 0.53, "CCSD(T) on a cluster": 0.58, "HSE06-D3(BJ)": 0.61, "rev-vdW-DF2": 0.52, "RPBE": 0.48, "ωB97M-V": 0.55}, {"member": "SiMe₂(NMe₂)₂", "note": "Its own record lists a doubt. Its first exchange was kept to paired silanols, and so may be at another site than that exchange's own record has. It lies at whichever site of one amorphous patch its own search chose, so a difference from another member can be that of their sites.", "r²SCAN+rVV10": 0.82, "CCSD(T) on a cluster": 0.84, "HSE06-D3(BJ)": 0.92, "rev-vdW-DF2": 0.8, "RPBE": 0.87, "ωB97M-V": 0.81}], "agreement": {"margin": 0.03, "all methods but CCSD(T) on a cluster and RPBE": {"on_each_member's_sign": {"agree": 2, "disagree": 0}, "on_each_pair's_order": {"agree": 1, "disagree": 0}}, "all methods": {"on_each_member's_sign": {"agree": 2, "disagree": 0}, "on_each_pair's_order": {"agree": 1, "disagree": 0}}, "HSE06-D3(BJ) against r²SCAN+rVV10": {"on_each_member's_sign": {"agree": 2, "disagree": 0}, "on_each_pair's_order": {"agree": 1, "disagree": 0}, "mean_difference": 0.09, "mean_absolute_difference_as_percent_of_the_mean_size": 13.3, "mean_absolute_difference_in_changes_between_members_as_percent_of_their_mean_size": 6.9}, "rev-vdW-DF2 against r²SCAN+rVV10": {"on_each_member's_sign": {"agree": 2, "disagree": 0}, "on_each_pair's_order": {"agree": 1, "disagree": 0}, "mean_difference": -0.015, "mean_absolute_difference_as_percent_of_the_mean_size": 2.2, "mean_absolute_difference_in_changes_between_members_as_percent_of_their_mean_size": 3.4}, "ωB97M-V against r²SCAN+rVV10": {"on_each_member's_sign": {"agree": 2, "disagree": 0}, "on_each_pair's_order": {"agree": 1, "disagree": 0}, "mean_difference": 0.005, "mean_absolute_difference_as_percent_of_the_mean_size": 2.2, "mean_absolute_difference_in_changes_between_members_as_percent_of_their_mean_size": 10.3}, "CCSD(T) on a cluster against r²SCAN+rVV10": {"on_each_member's_sign": {"agree": 2, "disagree": 0}, "on_each_pair's_order": {"agree": 1, "disagree": 0}, "mean_difference": 0.035, "mean_absolute_difference_as_percent_of_the_mean_size": 5.2, "mean_absolute_difference_in_changes_between_members_as_percent_of_their_mean_size": 10.3}, "RPBE against r²SCAN+rVV10": {"on_each_member's_sign": {"agree": 2, "disagree": 0}, "on_each_pair's_order": {"agree": 1, "disagree": 0}, "mean_difference": 0.0, "mean_absolute_difference_as_percent_of_the_mean_size": 7.4, "mean_absolute_difference_in_changes_between_members_as_percent_of_their_mean_size": 34.5}}}, {"quantity": "the reaction energy, in eV", "methods_and_checks": ["Plane-wave PAW DFT on slabs in the DFT code, with no zero-point terms. A learned potential proposed the structures, r²SCAN+rVV10 converged them, and any other method is a single point on those. This sort of step missed our check against measurements. Against 4 measured apparent activation energies, of silanes with silica's OH and of water with Al–CH₃, with zero-point terms added, r²SCAN+rVV10 was off by 0.27 eV on average (31% of their mean size), and too low in 2. On the same structures the error was 0.26 eV (30%) in HSE06-D3(BJ), 0.28 eV (33%) in rev-vdW-DF2, 0.48 eV (56%) in RPBE. Of 5 differences over 0.3 eV between those cases, r²SCAN+rVV10 had the right sign in 3, and was off by 0.45 eV (55%) on average. One reference was measured in supercritical CO₂, and one is our slope through two measured rates. No barrier of a metal precursor, or on a nitride, was checked. As a rough test of energies, one molecule's ligand exchanges in r²SCAN+rVV10 released this share of a whole cycle's measured heat, which includes the film's condensation: 72% for Al₂O₃. RPBE has no dispersion term, so can put a state that dispersion binds, as it does a large adsorbed molecule, far too high. The methods' agreement is therefore also counted without it. A value “on a cluster” is a hybrid's on the slab, corrected to the named method on a cluster that is cut from it, and so isn't independent of that hybrid's."], "members": [{"member": "SiH(NMe₂)₃", "note": "Its first exchange was kept to paired silanols, and so may be at another site than that exchange's own record has. It lies at whichever site of one amorphous patch its own search chose, so a difference from another member can be that of their sites.", "r²SCAN+rVV10": 0.28, "CCSD(T) on a cluster": 0.24, "HSE06-D3(BJ)": 0.3, "rev-vdW-DF2": 0.31, "RPBE": -0.44, "ωB97M-V": 0.25}, {"member": "SiMe₂(NMe₂)₂", "note": "Its own record lists a doubt. Its first exchange was kept to paired silanols, and so may be at another site than that exchange's own record has. It lies at whichever site of one amorphous patch its own search chose, so a difference from another member can be that of their sites.", "r²SCAN+rVV10": 0.24, "CCSD(T) on a cluster": 0.19, "HSE06-D3(BJ)": 0.27, "rev-vdW-DF2": 0.26, "RPBE": -0.32, "ωB97M-V": 0.21}], "agreement": {"margin": 0.03, "all methods but CCSD(T) on a cluster and RPBE": {"on_each_member's_sign": {"agree": 2, "disagree": 0}, "on_each_pair's_order": {"agree": 0, "disagree": 0, "too_close_to_tell": 1}}, "all methods": {"on_each_member's_sign": {"agree": 0, "disagree": 2}, "on_each_pair's_order": {"agree": 0, "disagree": 1}}, "HSE06-D3(BJ) against r²SCAN+rVV10": {"on_each_member's_sign": {"agree": 2, "disagree": 0}, "on_each_pair's_order": {"agree": 0, "disagree": 0, "too_close_to_tell": 1}, "mean_difference": 0.025, "mean_absolute_difference_as_percent_of_the_mean_size": 9.6, "mean_absolute_difference_in_changes_between_members_as_percent_of_their_mean_size": 25.0}, "rev-vdW-DF2 against r²SCAN+rVV10": {"on_each_member's_sign": {"agree": 2, "disagree": 0}, "on_each_pair's_order": {"agree": 1, "disagree": 0}, "mean_difference": 0.025, "mean_absolute_difference_as_percent_of_the_mean_size": 9.6, "mean_absolute_difference_in_changes_between_members_as_percent_of_their_mean_size": 25.0}, "ωB97M-V against r²SCAN+rVV10": {"on_each_member's_sign": {"agree": 2, "disagree": 0}, "on_each_pair's_order": {"agree": 1, "disagree": 0}, "mean_difference": -0.03, "mean_absolute_difference_as_percent_of_the_mean_size": 11.5, "mean_absolute_difference_in_changes_between_members_as_percent_of_their_mean_size": 0.0}, "CCSD(T) on a cluster against r²SCAN+rVV10": {"on_each_member's_sign": {"agree": 2, "disagree": 0}, "on_each_pair's_order": {"agree": 1, "disagree": 0}, "mean_difference": -0.045, "mean_absolute_difference_as_percent_of_the_mean_size": 17.3, "mean_absolute_difference_in_changes_between_members_as_percent_of_their_mean_size": 25.0}, "RPBE against r²SCAN+rVV10": {"on_each_member's_sign": {"agree": 0, "disagree": 2}, "on_each_pair's_order": {"agree": 0, "disagree": 1}, "mean_difference": -0.64, "mean_absolute_difference_as_percent_of_the_mean_size": 246.2, "mean_absolute_difference_in_changes_between_members_as_percent_of_their_mean_size": 400.0}}}]}